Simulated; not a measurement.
{"formula": "Y2Be2FeSi2O10", "space_group": "P2_1/c", "property": "electric field gradients and quadrupole couplings", "method": {"name": "r²SCAN+U (U = 2.5 eV on Fe)", "program": "dft", "known_error": "In our tests on 74 crystals, none a known magnet or with a U, 83 quadrupole couplings lay typically 10% from the measured ones, but small ones can be far off, and in four salts with nearly degenerate d orbitals Fe's Mössbauer splittings were mostly 1.6 to 3 times too large."}, "notes": ["The gradients are for atoms at rest. Vzz is the tensor's principal value of largest size. A coupling is the size of eQVzz/h, for the isotope's tabulated quadrupole moment Q (Stone, IAEA, INDC(NDS)-0833, 2021). A site's number counts its element's sites in the structure's order.", "The gradients are those of the magnetic state, whose order, uneven filling of the orbitals or slight distortion can give a site a gradient or an asymmetry that the structure's symmetry forbids. Where it makes a site's atoms differ, the largest is given. An NQR line leaves out the hyperfine field of that order, which would split it.", "The remaining notes are on the crystal's structure and ground state.", "In our tests on oxides, the gap in r²SCAN with a U missed measured ones by 0.5 eV on average, and was about as often too wide as too narrow.", "r²SCAN+U can choose the wrong magnetic order, or give one to a crystal that really has none."], "caution": "Some of these results are doubtful; see the notes after them.", "values": {"sites": {"Y": {"Vzz_1e21_V_per_m2": 7.44, "asymmetry": 0.57}, "Be": {"Vzz_1e21_V_per_m2": -0.3, "asymmetry": 0.05, "isotope": "9Be", "quadrupole_coupling_size_MHz": 0.386, "highest_NQR_line_MHz": 0.193}, "Fe": {"Vzz_1e21_V_per_m2": 9.22, "asymmetry": 0.67}, "Si": {"Vzz_1e21_V_per_m2": -2.0, "asymmetry": 0.53}, "O1": {"Vzz_1e21_V_per_m2": 1.27, "asymmetry": 0.83, "Vzz_axis": "at 44° to its shortest bond (to Be)", "isotope": "17O", "quadrupole_coupling_size_MHz": 0.786, "highest_NQR_line_MHz": 0.214}, "O2": {"Vzz_1e21_V_per_m2": -4.58, "asymmetry": 1.0, "isotope": "17O", "quadrupole_coupling_size_MHz": 2.84, "highest_NQR_line_MHz": 0.751}, "O3": {"Vzz_1e21_V_per_m2": 3.99, "asymmetry": 0.34, "Vzz_axis": "towards a neighbouring Si", "isotope": "17O", "quadrupole_coupling_size_MHz": 2.47, "highest_NQR_line_MHz": 0.725}, "O4": {"Vzz_1e21_V_per_m2": 3.85, "asymmetry": 0.23, "Vzz_axis": "towards a neighbouring Si", "isotope": "17O", "quadrupole_coupling_size_MHz": 2.38, "highest_NQR_line_MHz": 0.708}, "O5": {"Vzz_1e21_V_per_m2": 4.21, "asymmetry": 0.35, "Vzz_axis": "towards a neighbouring Si", "isotope": "17O", "quadrupole_coupling_size_MHz": 2.61, "highest_NQR_line_MHz": 0.764}}}, "structure": {"cell": {"a": 4.747, "b": 7.499, "c": 9.944, "beta": 90.61}, "sites": [["Y", "4e", 0.0011, 0.1071, 0.6714], ["Be", "4e", 0.4648, 0.5867, 0.3346], ["Fe", "2a", 0, 0, 0], ["Si", "4e", 0.4814, 0.2201, 0.4222], ["O", "4e", 0.2013, 0.0874, 0.1674], ["O", "4e", 0.2389, 0.0851, 0.4706], ["O", "4e", 0.3079, 0.6521, 0.1954], ["O", "4e", 0.3143, 0.1073, 0.8579], ["O", "4e", 0.324, 0.7133, 0.4506]], "relaxed_in": "r²SCAN+U (U = 2.5 eV on Fe)", "starting_structure": "a calculated one from the Materials Project"}, "ground_state": {"method": "r²SCAN+U", "program": "dft", "energy_above_hull_meV_per_atom": 0, "magnetic_order": "antiferromagnetic", "kind_of_order_is_decided_in_this_method": false}, "notes_on_the_results": {"notes": ["By Löwdin's projections, O2's p orbital along the axis of Vzz holds 1.78 electrons, and the two across it 1.67 each on average; O3's p orbital along the axis of Vzz holds 1.63 electrons, and the two across it 1.75 each on average; O5's p orbital along the axis of Vzz holds 1.63 electrons, and the two across it 1.75 each on average. These counts move charge from anions to cations, so they compare only between sites with like neighbours, and to about 0.03 electron. In our tests an imbalance of under 0.2 electron followed the gradient poorly.", "Where the asymmetry is near 1, Vzz's sign and axis say little.", "The remaining notes are on the crystal's structure and ground state.", "The magnetic order is undecided, since the lowest states are too close to rank with confidence.", "The gap depends on the order: in r²SCAN+U and on the same k-points, another state, with a net moment of 4.0 μB per formula unit, has a gap that is 0.09 eV narrower.", "The electrons with a U may settle in several states, and this is the lowest that a search found in this cell."]}, "run_times": {"this_property": ["r²SCAN+U single point with electric field gradients (34 atoms, 108 k-points, spin-polarised): 62 s on 16 vCPUs (AMD EPYC).", "r²SCAN+U single point (34 atoms, 108 k-points, spin-polarised): 63 s on 16 vCPUs (AMD EPYC).", "Together these used 33 vCPU-minutes."]}}